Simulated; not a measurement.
{"formula": "Ca2AuN", "space_group": "Cmcm", "property": "surface energy and work function", "of": {"face": "(0 0 1)", "termination": "Ca2AuN, with Ca2AuN at 2.46 Å beneath it as cut"}, "method": {"name": "r²SCAN on a slab", "program": "dft", "known_error": "In our r²SCAN tests, work functions were 0.2 eV too low on average and up to 0.7 (37 faces of 16 crystals), and five elements' mean surface energies within 21% of measurement; compounds' are untested."}, "notes": ["The surface stress is rough: in our test on one face of a metal, it went from 0.8 to 1.9 N/m with the mesh and the thickness.", "The cut breaks 12.5 Ca–Au (3.24 Å), 6.2 Ca–N (2.49 Å) and 3.1 Au–Au (2.86 Å) bonds per nm², for the two new faces together.", "The slab is bare and stoichiometric. A learned potential (PET-OMat) chose its cut and starting positions, from which r²SCAN relaxed it. A reconstruction may have been missed, and no other thickness was tried.", "The values leave out spin–orbit coupling."], "caution": "The crystal's structure or ground state is in some doubt; see the notes after the results.", "structure": {"cell": {"a": 3.532, "b": 18.121, "c": 4.915}, "sites": [["Ca", "4c", 0, 0.1044, 0.25], ["Ca", "4c", 0, 0.2838, 0.25], ["Au", "4c", 0, 0.4596, 0.25], ["N", "4c", 0, 0.6933, 0.25]], "relaxed_in": "r²SCAN", "starting_structure": "a measured one from the Crystallography Open Database", "slab": {"atoms": 24, "thickness_A": 14.7, "surface_cell": {"a": 3.53, "b": 9.23, "gamma": 101.0}}}, "values": {"surface_energy_J_per_m2": 0.67, "work_function_eV": 3.11, "tensile_surface_stress_averaged_over_directions_N_per_m": 1.0, "outer_atoms_move_out_from_slab_middle_A": {"Ca": -0.02, "Au": -0.03, "N": -0.13}}, "ground_state": {"method": "r²SCAN", "program": "dft", "energy_above_hull_meV_per_atom": 0, "magnetic_order": "none"}, "notes_on_the_results": {"notes": ["The remaining notes are on the crystal's structure and ground state.", "The ground state's bands, in r²SCAN, touch or overlap only slightly, and that functional can close a real gap."]}, "run_times": {"this_property": ["The learned potential PET-OMat, first guess at the structure, which DFT may not use (8 atoms): 7 s on 4 vCPUs (Intel Xeon).", "The learned potential PET-OMat, screening and relaxations of candidate slabs, 3 runs (at most 128 atoms): from 31 s (1 face) to 3.2 min (14 faces) on 16 vCPUs (AMD EPYC), summing to 4.3 min.", "r²SCAN relaxation in a fixed cell, 3 runs (cell with vacuum, 4 steps): from 21 s (16 atoms, 88 k-points) to 48 s (24 atoms, 44 k-points) on 16 vCPUs (AMD EPYC), summing to 1.8 min.", "r²SCAN single point, 6 runs: from 17 s (16 atoms, 176 k-points, cell with vacuum) to 52 s (24 atoms, 96 k-points, cell with vacuum) on 16 vCPUs (AMD EPYC), summing to 3.4 min.", "Together these used 2.5 vCPU-hours.", "These runs were for 3 cuts of its faces together."]}}